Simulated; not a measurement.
{"formula": "Al4Sb3As", "space_group": "P-43m", "property": "a dopant's or impurity's charge states, levels and formation energy", "of": {"defect": "Ir on Al's site"}, "series": ["Guests on Al's site in Al4Sb3As (P-43m)", "Ir on Al's site in different crystals"], "results": {"r²SCAN+rVV10": {"method": {"name": "r²SCAN+rVV10 supercell at one k-point, searched from several starting structures in PBEsol, corrected for its size, and set against HSE06's band edges, with the energies of the states that are stable or nearly so from a larger supercell of 96 atoms at four k-points", "program": "VASP 6.6.1 for the supercells and the alignment of the band edges, and our DFT code for the host's permittivities, gap in HSE06 and competing phases, with our own scripts for the search, the relaxations and the size correction", "known_error": "As it's run here, against 33 measured levels of 4d and 5d metals on a site (21 in Si or Ge), this method was 0.18 eV off on average, or 14% of the gap (35% at worst), and mostly too high, where guessing mid-gap is 26% off. Any that it didn't find in the gap (5) count as at its edge. That passed our mark. The tests of the method as it's run here weren't blind: the calculation, and our rules for which values count, were refined after results on those cases had been seen, though nothing was fitted to them. Formation energies were checked only for 8 interstitial 3d metals in Si, and were 0.43 eV (16%) from measured ones on average, and mostly too low.", "formation_energies": "They are VASP's, all raised by 0.12 eV, which is our DFT code's difference from it on single points at a charge of 0, each with its own elements. That is because VASP's PAW files here are lighter."}, "values": {"host_band_gap_in_HSE06_eV": 1.42, "stable_charges": [2, 1, 0, -1], "transition_levels": [{"charges": "+2/+1", "below_conduction_band_eV": 1.3}, {"charges": "+1/0", "above_valence_band_eV": 0.53, "below_conduction_band_eV": 0.9}, {"charges": "0/-1", "above_valence_band_eV": 1.16, "below_conduction_band_eV": 0.26}], "formation_energy_with_fermi_level_at_valence_band_top_eV": {"+2": 2.81, "+1": 2.93, "0": 3.45, "-1": 4.62, "-2": 6.16, "-3": 8.39}, "formation_energy_with_fermi_level_in_mid_gap_eV": 3.45, "growth_for_these_energies": {"favours_the_defect": "most", "chemical_potentials_from_elements_at_0_K_eV": {"Ir": -1.59, "Al": -0.48}, "in_equilibrium_with": ["the phases into which the crystal would decompose, in its place", "elemental Sb", "solid AlSb from the Materials Project", "solid IrAl₂ (structure by analogy)"]}, "unpaired_electrons": {"+2": 0, "+1": 1, "0": null, "-1": null}, "capture_of_a_carrier": {"check_of_the_relaxation_energy": {"method": "r²SCAN+rVV10 in VASP, on its own structures, corrected for each cell's size", "in_the_first_supercell_at_one_k_point_eV": 0.13, "in_96_atoms_with_four_k_points_eV": 0.09}, "charge_before": 1, "captures": "electron", "zero_phonon_line_eV": 0.9, "relaxation_energy_eV": 0.13, "mean_phonon_energy_meV": 26, "huang_rhys_factor": 4.9, "classical_barrier_to_nonradiative_capture_eV": 1.19, "emission_peak_if_radiative_eV": 0.77, "emission_width_at_300_K_eV": 0.2}}, "bader_charges": {"method": "Bader's partition of r²SCAN+rVV10's density in our DFT code, on VASP's structures and spins, in units of e. They are usually much smaller than formal charges.", "by_the_cell's_charge": {"+2": {"guest": -0.52, "atom_that_it_replaces": 1.91, "nearest_neighbours": [{"element": "Sb", "count": 3, "mean_charge": -0.93, "in_the_perfect_crystal": -1.87}, {"element": "As", "count": 1, "mean_charge": -1.3, "in_the_perfect_crystal": -2.03}]}, "+1": {"guest": -0.52, "atom_that_it_replaces": 1.91, "nearest_neighbours": [{"element": "Sb", "count": 3, "mean_charge": -1.03, "in_the_perfect_crystal": -1.87}, {"element": "As", "count": 1, "mean_charge": -1.45, "in_the_perfect_crystal": -2.03}]}, "0": {"guest": -0.56, "atom_that_it_replaces": 1.91, "nearest_neighbours": [{"element": "Sb", "count": 3, "mean_charge": -1.12, "in_the_perfect_crystal": -1.87}, {"element": "As", "count": 1, "mean_charge": -1.59, "in_the_perfect_crystal": -2.03}]}, "−1": {"guest": -0.6, "atom_that_it_replaces": 1.91, "nearest_neighbours": [{"element": "Sb", "count": 3, "mean_charge": -1.25, "in_the_perfect_crystal": -1.87}, {"element": "As", "count": 1, "mean_charge": -1.64, "in_the_perfect_crystal": -2.03}]}}}, "second_code": {"method": "Our DFT code repeated the stable states in r²SCAN+rVV10 as single points on VASP's structures and spins, with its own PAW files and its own energies of the elements. It then searched each for a lower electronic state, with the spin free and the atoms held. The structures, the band edges, any change in a larger supercell and any hydrogen-like estimate are taken from the first calculation, so those aren't checked.", "levels_above_valence_band": {"(+2/+1)": {"dft_eV": 0.13, "difference_as_percent_of_the_gap": 0.4}, "(+1/0)": {"VASP_eV": 0.53, "dft_eV": 0.54, "difference_as_percent_of_the_gap": 1.0}, "(0/−1)": {"VASP_eV": 1.16, "dft_eV": 1.16, "difference_as_percent_of_the_gap": 0.0}}, "formation_energy_from_the_elements_in_mid_gap": {"VASP_eV": 2.22, "dft_eV": 2.34, "difference_as_percent": 5.5}, "search_by_charge": {"+2": "It found no state more than 0.05 eV lower.", "+1": "It found no state more than 0.05 eV lower.", "0": "It found no state more than 0.05 eV lower.", "−1": "It found no state more than 0.05 eV lower."}}, "g0w0": {"method": "Our DFT code ran G₀W₀ from r²SCAN, without spin–orbit coupling, on the host's own cell, with a k-mesh of 4×4×4, and on the defect's closed shells, with the supercell's 48 sites and one k-point. A closed shell's quasiparticle gives the level with the atoms held, and our own code corrects that for the cell's size, taking its charge as a point. VASP's energy of the relaxation that follows is added where an electron leaves, and subtracted where one arrives. A level that takes several electrons at once is the mean of its steps. These levels weren't converged in the cell's size or checked against measurements, and a d or f level can depend strongly on the functional from which G₀W₀ starts.", "host's_gap_eV": 1.66, "levels": {"(+2/+1)": {"r²SCAN+rVV10's_level_as_percent_of_HSE06's_gap": 8, "G₀W₀'s_level_above_its_valence_band_eV": 0.08, "as_percent_of_its_gap": 5, "steps": [{"from_charge": 2, "to_charge": 1, "G₀W₀'s_level_with_the_atoms_held_eV": 0.0, "r²SCAN+rVV10's_relaxation_energy_eV": 0.08, "change_in_a_larger_supercell_eV": 0.16}]}, "(+1/0)": {"r²SCAN+rVV10's_level_as_percent_of_HSE06's_gap": 37, "G₀W₀'s_level_above_its_valence_band_eV": 0.53, "as_percent_of_its_gap": 32, "steps": [{"from_charge": 0, "to_charge": 1, "G₀W₀'s_level_with_the_atoms_held_eV": 0.31, "r²SCAN+rVV10's_relaxation_energy_eV": 0.1}]}, "(0/−1)": {"r²SCAN+rVV10's_level_as_percent_of_HSE06's_gap": 82, "G₀W₀'s_level_above_its_valence_band_eV": 1.25, "as_percent_of_its_gap": 76, "steps": [{"from_charge": 0, "to_charge": -1, "G₀W₀'s_level_with_the_atoms_held_eV": 1.26}]}}}}, "HSE06": {"method": {"name": "HSE06 supercell at one k-point, with the atoms relaxed from where r²SCAN+rVV10 left them after a search in PBEsol, and corrected for its size, with r²SCAN+rVV10's changes of energy in a larger supercell of 96 atoms at four k-points", "program": "Our DFT code, after the semilocal runs in VASP 6.6.1, with our own scripts for the search, the relaxations and the size correction", "known_error": "As it's run here, against 33 measured levels of 4d and 5d metals on a site (21 in Si or Ge), this method was 0.12 eV off on average, or 10% of the gap (32% at worst), and mostly too high, where guessing mid-gap is 26% off. Any that it didn't find in the gap (6) count as at its edge. That passed our mark. The tests of the method as it's run here weren't blind: the calculation, and our rules for which values count, were refined after results on those cases had been seen, though nothing was fitted to them."}, "values": {"host_band_gap_eV": 1.42, "stable_charges": [1, 0, -1], "transition_levels": [{"charges": "+1/0", "above_valence_band_eV": 0.36, "below_conduction_band_eV": 1.06}, {"charges": "0/-1", "above_valence_band_eV": 1.07, "below_conduction_band_eV": 0.35}], "capture_of_a_carrier": {"check_of_the_relaxation_energy": {"method": "r²SCAN+rVV10 in VASP, on its own structures, corrected for each cell's size", "in_the_first_supercell_at_one_k_point_eV": 0.13, "in_96_atoms_with_four_k_points_eV": 0.09}, "charge_before": 1, "captures": "electron", "zero_phonon_line_eV": 1.06, "mean_phonon_energy_meV": 25, "huang_rhys_factor": 4.9, "classical_barrier_to_nonradiative_capture_eV": 1.76, "emission_peak_if_radiative_eV": 0.94, "emission_width_at_300_K_eV": 0.2}}, "second_code": {"method": "For a random sample, VASP repeated this study in HSE06 with its own PAW files, from the same structures of r²SCAN's, which it relaxed. It shares the host's gap, the step from the supercell's k-point to the valence-band top, the permittivity and r²SCAN's changes in a larger supercell. It tried only the spins that r²SCAN had, and made no search for a lower state.", "levels_above_valence_band": {"(+1/0)": {"dft_eV": 0.36, "VASP_eV": 0.4, "difference_as_percent_of_the_gap": 2.3}, "(0/−1)": {"dft_eV": 1.07, "VASP_eV": 1.1, "difference_as_percent_of_the_gap": 2.0}}, "formation_energy_from_the_elements_in_mid_gap": {"dft_eV": 2.08, "VASP_eV": 2.07, "difference_as_percent": -0.6}}}, "DD-RSH-CAM": {"method": {"name": "DD-RSH-CAM supercell at one k-point, with the atoms relaxed from where r²SCAN+rVV10 left them after a search in PBEsol, and corrected for its size, with r²SCAN+rVV10's changes of energy in a larger supercell of 96 atoms at four k-points", "program": "Our DFT code, after the semilocal runs in VASP 6.6.1, with our own scripts for the search, the relaxations and the size correction", "known_error": "As it's run here, against 31 measured levels of 4d and 5d metals on a site (21 in Si or Ge), this method was 0.17 eV off on average, or 13% of the gap (32% at worst), and mostly too high, where guessing mid-gap is 25% off. Any that it didn't find in the gap (6) count as at its edge. That passed our mark. It gave no value for 2 more. The tests of the method as it's run here weren't blind: the calculation, and our rules for which values count, were refined after results on those cases had been seen, though nothing was fitted to them."}, "values": {"host_band_gap_eV": 1.47, "stable_charges": [1, 0, -1, -2], "transition_levels": [{"charges": "+1/0", "above_valence_band_eV": 0.4, "below_conduction_band_eV": 1.08}, {"charges": "0/-1", "above_valence_band_eV": 1.08, "below_conduction_band_eV": 0.39}, {"charges": "-1/-2", "above_valence_band_eV": 1.47, "below_conduction_band_eV": 0.01}], "capture_of_a_carrier": {"check_of_the_relaxation_energy": {"method": "r²SCAN+rVV10 in VASP, on its own structures, corrected for each cell's size", "in_the_first_supercell_at_one_k_point_eV": 0.13, "in_96_atoms_with_four_k_points_eV": 0.09}, "charge_before": 1, "captures": "electron", "zero_phonon_line_eV": 1.08, "relaxation_energy_eV": 0.13, "mean_phonon_energy_meV": 25, "huang_rhys_factor": 5.2, "classical_barrier_to_nonradiative_capture_eV": 1.77, "emission_peak_if_radiative_eV": 0.95, "emission_width_at_300_K_eV": 0.2}}, "second_code": {"method": "For a random sample, VASP repeated this study in DD-RSH-CAM with its own PAW files, from the same structures of r²SCAN's, which it relaxed. It shares the host's gap, the step from the supercell's k-point to the valence-band top, the permittivity and r²SCAN's changes in a larger supercell. It tried only the spins that r²SCAN had, and made no search for a lower state.", "levels_above_valence_band": {"(+1/0)": {"dft_eV": 0.4, "VASP_eV": 0.58, "difference_as_percent_of_the_gap": 12.5}, "(0/−1)": {"dft_eV": 1.08, "VASP_eV": 1.1, "difference_as_percent_of_the_gap": 1.7}}, "differences": "The charges that come out stable in the supercell, before any doubt of them, are +1, 0, −1, −2 in our DFT code, but +2, +1, 0, −1 in VASP. At a charge of −1 the state has 1 unpaired electron in our DFT code, but 3 unpaired electrons in VASP."}}}, "formation_energy_from_the_elements_in_mid_gap": {"about": "The guest comes from its element at 0 K, and any atom that it replaces returns to its own, so no compound limits their chemical potentials. The Fermi level is in the middle of HSE06's gap, and each method has its own lowest charge there. The elements have r²SCAN's structures and magnetic orders in each method, but for weak moments and moves worth under 0.05 eV, and any change that r²SCAN found in a larger supercell is added in each. Unless it's noted otherwise, the r²SCAN and rev-vdW-DF2 values are VASP's, shifted by our DFT code's difference from it on single points in r²SCAN. The HSE06 value comes from the same code and supercells as its levels, with no dispersion forces. The rev-vdW-DF2 value comes from single points in VASP on r²SCAN's structures and spins, at each charge within 0.5 eV of the lowest in r²SCAN. HSE06's and rev-vdW-DF2's formation energies haven't been checked against measurements. HSE06's value rests on elemental Ir, and a hybrid is poorly suited to a metal with partly filled d bands.", "r²SCAN+rVV10": {"program": "VASP, shifted towards our DFT code", "charge": 0, "energy_eV": 2.34}, "HSE06": {"program": "our DFT code", "charge": 0, "energy_eV": 2.08, "by_charge_with_fermi_level_at_valence_band_top_eV": {"+1": 1.71, "0": 2.08, "−1": 3.15}}, "rev-vdW-DF2": {"program": "VASP, shifted towards our DFT code", "charge": 0, "energy_eV": 2.26}, "agreement": {"on_the_sign": "they agree", "spread_eV": 0.26, "spread_as_percent_of_the_mean_size": 12}}, "explaining_quantities": {"about": "These are for the first supercell, and the charges that came out stable, except those whose energy is only an estimate. Each functional relaxes from the last one's structure, and stops once it's predicted to gain under 8 meV more (16 in r²SCAN, after its first step), so distances may be a few hundredths of an Å off its own minimum, or still the last one's. One k-point can split bonds that should be equal, by as much as 6% for a soft centre in a narrow gap, and so a splitting of that size doesn't show a real distortion. A guest's move off its site may be false too. Orbitals are Kohn–Sham ones at the supercell's one k-point, which misses the band edges, and count from that functional's own valence-band top with no correction for the cell's charge, so they aren't transition levels. The nearest atoms needn't all be bonded.", "host_band_edges_on_r²SCAN+rVV10's_structure_with_the_mean_potentials_aligned": {"r²SCAN+rVV10": {"valence_band_top_eV": 0.0, "conduction_band_bottom_eV": 1.13}, "HSE06": {"valence_band_top_eV": -0.26, "conduction_band_bottom_eV": 1.17}}, "host_static_permittivity_in_r²SCAN_principal_values": [11.3, 11.3, 11.3], "r²SCAN+rVV10": {"moments_and_shares": "within VASP's atomic spheres", "nearest_atoms_of_the_replaced_atom_Å": {"As": [2.51], "Sb": [2.65, 2.65, 2.65]}, "by_charge": {"+2": {"nearest_atoms_Å": {"As": [2.41], "Sb": [2.55, 2.56, 2.57]}, "guest_off_its_site_Å": 0.11, "largest_move_of_a_host_atom_Å": 0.15, "the_cell's_moment_μB": 0, "highest_filled_orbital": {"eV": -0.51, "percent_on_the_guest": 12}, "lowest_empty_orbital": {"eV": 0.09, "percent_on_the_guest": 43}}, "+1": {"nearest_atoms_Å": {"As": [2.42], "Sb": [2.57, 2.58, 2.58]}, "guest_off_its_site_Å": 0.17, "largest_move_of_a_host_atom_Å": 0.18, "the_cell's_moment_μB": 1, "moment_on_the_guest_μB": 0.35, "highest_filled_orbital": {"eV": -0.05, "percent_on_the_guest": 38}, "lowest_empty_orbital": {"eV": 0.33, "percent_on_the_guest": 50}}, "0": {"is_settled": false, "nearest_atoms_Å": {"As": [2.42], "Sb": [2.58, 2.59, 2.59]}, "guest_off_its_site_Å": 0.26, "largest_move_of_a_host_atom_Å": 0.24, "the_cell's_moment_μB": 0, "highest_filled_orbital": {"eV": 0.21, "percent_on_the_guest": 48}, "lowest_empty_orbital": {"eV": 0.74, "percent_on_the_guest": 54}}, "-1": {"is_settled": false, "nearest_atoms_Å": {"Sb": [2.56, 2.59, 2.61]}, "guest_off_its_site_Å": 0.23, "largest_move_of_a_host_atom_Å": 0.21, "the_cell's_moment_μB": 1, "moment_on_the_guest_μB": 0.44, "highest_filled_orbital": {"eV": 0.6, "percent_on_the_guest": 52}, "lowest_empty_orbital": {"eV": 1.05, "percent_on_the_guest": 53}}}}, "HSE06": {"moments_and_shares": "Hirshfeld's and Voronoi's, in our DFT code", "nearest_atoms_of_the_replaced_atom_Å": {"As": [2.51], "Sb": [2.65, 2.65, 2.65]}, "by_charge": {"+1": {"nearest_atoms_Å": {"As": [2.42], "Sb": [2.56, 2.56, 2.56]}, "guest_off_its_site_Å": 0.17, "largest_move_of_a_host_atom_Å": 0.19, "the_cell's_moment_μB": 1, "moment_on_the_guest_μB": 0.4, "highest_filled_orbital": {"eV": -0.13, "percent_on_the_guest": 19}, "lowest_empty_orbital": {"eV": 0.63, "percent_on_the_guest": 31}}, "0": {"nearest_atoms_Å": {"As": [2.42], "Sb": [2.56, 2.56, 2.57]}, "guest_off_its_site_Å": 0.29, "largest_move_of_a_host_atom_Å": 0.27, "the_cell's_moment_μB": 0, "highest_filled_orbital": {"eV": 0.08, "percent_on_the_guest": 24}, "lowest_empty_orbital": {"eV": 1.14, "percent_on_the_guest": 33}}, "-1": {"nearest_atoms_Å": {"Sb": [2.55, 2.57, 2.6]}, "guest_off_its_site_Å": 0.25, "largest_move_of_a_host_atom_Å": 0.24, "the_cell's_moment_μB": 1, "moment_on_the_guest_μB": 0.51, "highest_filled_orbital": {"eV": 0.56, "percent_on_the_guest": 29}, "lowest_empty_orbital": {"eV": 1.45, "percent_on_the_guest": 33}}}}, "DD-RSH-CAM": {"moments_and_shares": "Hirshfeld's and Voronoi's, in our DFT code", "nearest_atoms_of_the_replaced_atom_Å": {"As": [2.51], "Sb": [2.65, 2.65, 2.65]}, "by_charge": {"+1": {"nearest_atoms_Å": {"As": [2.42], "Sb": [2.55, 2.55, 2.55]}, "guest_off_its_site_Å": 0.16, "largest_move_of_a_host_atom_Å": 0.2, "the_cell's_moment_μB": 1, "moment_on_the_guest_μB": 0.42, "highest_filled_orbital": {"eV": -0.16, "percent_on_the_guest": 16}, "lowest_empty_orbital": {"eV": 0.75, "percent_on_the_guest": 30}}, "0": {"nearest_atoms_Å": {"Sb": [2.55, 2.56, 2.57]}, "guest_off_its_site_Å": 0.27, "largest_move_of_a_host_atom_Å": 0.27, "the_cell's_moment_μB": 0, "highest_filled_orbital": {"eV": 0.06, "percent_on_the_guest": 22}, "lowest_empty_orbital": {"eV": 1.24, "percent_on_the_guest": 32}}, "-1": {"nearest_atoms_Å": {"Sb": [2.54, 2.57, 2.59]}, "guest_off_its_site_Å": 0.25, "largest_move_of_a_host_atom_Å": 0.24, "the_cell's_moment_μB": 1, "moment_on_the_guest_μB": 0.56, "highest_filled_orbital": {"eV": 0.49, "percent_on_the_guest": 26}, "lowest_empty_orbital": {"eV": 1.51, "percent_on_the_guest": 30}}, "-2": {"nearest_atoms_Å": {"Sb": [2.58, 2.59, 2.59]}, "guest_off_its_site_Å": 0.23, "largest_move_of_a_host_atom_Å": 0.2, "the_cell's_moment_μB": 2, "moment_on_the_guest_μB": 1.1, "highest_filled_orbital": {"eV": 0.75, "percent_on_the_guest": 26}, "lowest_empty_orbital": {"eV": 2.06, "percent_on_the_guest": 18}}}}}, "structure": {"host": {"relaxed_in": "r²SCAN+rVV10", "relaxed_by": "our DFT code", "cell": {"a": 6.035}, "sites": [["Al", "4e", 0.2401, 0.2401, 0.2401], ["Sb", "3c", 0, 0.5, 0.5], ["As", "1a", 0, 0, 0]], "starting_structure": "an ordered model of a disordered alloy, made by putting other elements into a structure from the Materials Project or the Crystallography Open Database and relaxing it with the learned potential PET-OMat"}, "defect_in_r²SCAN+rVV10": {"supercell_vectors_Å": [[-6.035, -6.035, 6.035], [-6.035, 6.035, 6.035], [-6.035, 0.0, -12.07]], "the_16_nearest_atoms_from_the_guest_by_charge_Å": {"+2": [["As", -1.41, -1.38, -1.39], ["Sb", 1.55, -1.28, 1.56], ["Sb", -1.31, 1.55, 1.55], ["Sb", 1.57, 1.56, -1.3], ["Al", 0.08, -2.84, -2.85], ["Al", -2.88, 0.11, -2.85], ["Al", -2.88, -2.85, 0.11], ["Al", -0.02, 3.2, -2.8], ["Al", 3.19, -2.8, 0.01], ["Al", 0.0, -2.8, 3.21], ["Al", -2.81, 3.2, 0.01], ["Al", 3.19, 0.02, -2.83], ["Al", -2.84, 0.02, 3.21], ["Al", 3.19, 3.21, 0.12], ["Al", 0.11, 3.21, 3.21], ["Al", 3.22, 0.12, 3.24]], "+1": [["As", -1.48, -1.36, -1.36], ["Sb", 1.59, -1.2, 1.62], ["Sb", 1.6, 1.62, -1.21], ["Sb", -1.27, 1.59, 1.59], ["Al", 0.05, -2.79, -2.79], ["Al", -2.89, 0.13, -2.81], ["Al", -2.89, -2.82, 0.14], ["Al", 3.19, -2.74, 0.06], ["Al", 0.01, 3.21, -2.72], ["Al", 0.02, -2.73, 3.22], ["Al", 3.2, 0.08, -2.76], ["Al", -2.81, 3.22, 0.08], ["Al", -2.83, 0.08, 3.23], ["Al", 0.12, 3.24, 3.23], ["Al", 3.23, 3.26, 0.15], ["Al", 3.24, 0.15, 3.27]], "0, not settled": [["As", -1.54, -1.31, -1.34], ["Sb", 1.64, -1.07, 1.67], ["Sb", 1.63, 1.68, -1.1], ["Sb", -1.21, 1.63, 1.61], ["Al", 0.05, -2.7, -2.72], ["Al", -2.88, -2.76, 0.18], ["Al", -2.9, 0.19, -2.78], ["Al", 3.2, -2.65, 0.13], ["Al", 0.07, -2.62, 3.24], ["Al", 0.06, 3.25, -2.64], ["Al", 3.22, 0.18, -2.69], ["Al", -2.77, 3.27, 0.16], ["Al", -2.8, 0.18, 3.25], ["Al", 0.14, 3.28, 3.26], ["Al", 3.26, 3.33, 0.18], ["Al", 3.27, 0.21, 3.33]], "-1, not settled": [["As", -1.49, -1.27, -1.43], ["Sb", 1.66, -1.06, 1.65], ["Sb", 1.63, 1.6, -1.21], ["Sb", -1.25, 1.6, 1.63], ["Al", 0.04, -2.69, -2.78], ["Al", -2.84, -2.69, 0.11], ["Al", -2.89, 0.19, -2.84], ["Al", 0.07, -2.6, 3.18], ["Al", 3.19, -2.62, 0.1], ["Al", 0.09, 3.24, -2.69], ["Al", -2.76, 3.24, 0.15], ["Al", 3.24, 0.21, -2.77], ["Al", -2.83, 0.23, 3.25], ["Al", 0.07, 3.28, 3.22], ["Al", 3.22, 3.29, 0.1], ["Al", 3.27, 0.2, 3.3]]}}}, "notes": {"on all the methods": ["Charges from +2 to −4 were calculated, in a supercell of 48 atoms whose images lie 10.5 Å apart. There, at one mean-value k-point, away from Γ, VASP relaxed 50 defect structures with PBEsol, and then, with r²SCAN+rVV10, the best at each charge that the defect held. A relaxation stops, often at its first step in the second functional, once it is predicted to gain under 4 meV more in the first or 8 meV in the second (16 after its first step), and that gain is counted. One that runs out of steps may have up to 50 meV left. The size correction (after Kumagai and Oba) uses a static permittivity of 11.3. Of the structures in PBEsol, 20 began from random distortions, at charges of +2, +1, 0, −1 and −2. Where PBEsol left other forms near the best there, the lowest few were relaxed in r²SCAN+rVV10 too. That stage found no clearly lower state that is counted.", "An electron that might trap itself beside it wasn't sought.", "Only the nearest neighbours are listed, so longer bonds may be left out.", "Every value leaves out spin–orbit coupling, which in r²SCAN+rVV10 narrows the host's gap by 0.18 eV (16%). It is strong in the 5d shell of Ir, so any level or spin that involves that shell is less sure.", "The host was relaxed with its symmetry kept. On a coarser k-mesh that both codes took, VASP's gap with the supercell's PAW files differs from our DFT code's in HSE06 by +0.018 eV (+1.3%), and in DD-RSH-CAM by +0.088 eV (+6.0%). The conduction-band bottom is set by our DFT code's gap, so depths below it from VASP's cells would change by as much against VASP's own.", "DD-RSH-CAM's share of exact exchange comes from the electronic permittivity in r²SCAN, and wasn't made self-consistent. Fitted to the screening in the random-phase approximation on r²SCAN's bands, its inverse range is 1.16 Å⁻¹.", "The search can still miss a lower structure. In 91 settled defects of a random sample, twelve further random starting structures at each charge that they held lowered the least energy at some Fermi level by over 0.1 eV in 11, in r²SCAN's first supercell. The median of those falls was 0.4 eV (17% of the gap), and the largest 1.9 eV. Counting unstable charges too, 27 of 424 states fell by over 0.1 eV. This record's values include no such further random structures.", "To scale any error here, 0.1 eV is 7% of this crystal's gap in HSE06. The tests and other runs of ours that the methods' notes cite mostly used earlier builds of the programs."], "on r²SCAN+rVV10": ["Aligned by the mean electrostatic potential, HSE06's valence-band top lies 0.26 eV below r²SCAN+rVV10's, and its conduction-band bottom 0.04 eV above r²SCAN+rVV10's, whose gap is 1.13 eV with the supercell's settings. Unless it is said below, a deep level stays put while those edges move, so its depth changes by that edge's shift.", "With r²SCAN+rVV10, VASP also relaxed the states that are stable or nearly so in a larger supercell, of 96 atoms whose images lie 14.8 Å apart, and corrected them likewise. That changed their energies by −0.50 eV at +2, −0.34 eV at +1, −0.22 eV at 0, −0.09 eV at −1 and −0.10 eV at −2. In that cell they and the perfect crystal were last relaxed with four k-points in place of one, which by itself changed their energies by up to 0.05 eV. The results include those changes, while the structures and the relaxation that follows a capture are the first cell's. Any other charge takes the change of the nearest one that was repeated. Counting from the valence-band top, the first cell alone gave (+1/0) at 0.40 eV; (0/−1) at 1.04 eV. A still larger cell might move (+2/+1), (+1/0), (0/−1) and the formation energy by up to as much again, either way.", "At a charge of 0, it has 1 As at 2.42 Å and 3 Sb at 2.58 Å, where Al had 1 As at 2.51 Å and 3 Sb at 2.65 Å, and lies 0.3 Å off the site. At a charge of +1, with one unpaired electron and 59% of the atoms' spin on one Ir, it has 1 As at 2.42 Å and 3 Sb at 2.58 Å, where Al had 1 As at 2.51 Å and 3 Sb at 2.65 Å. At a charge of +2, it has 1 As at 2.41 Å and 3 Sb at 2.56 Å, where Al had 1 As at 2.51 Å and 3 Sb at 2.65 Å.", "These energies put the crystal 26 meV per atom above its competing phases of other formulas, which is within the functional's error, so it is taken as level with them, which narrows the chemical potentials' range or fixes them.", "At a charge of +1 the defect can capture an electron from the conduction-band bottom, which frees 0.90 eV. The atoms then move, by 2.2 amu^½ Å in mass-weighted distance, and give 0.13 eV to phonons, so the emission peaks at 0.77 eV. Of that relaxation, 0.02 eV is the correction for the cell's size, mostly for the ions' polarisation beyond it. The motion and its forces are only those within the cell. By the forces that set off that motion, the phonons' mean energy is 26 meV, and so the Huang–Rhys factor is 4.9. That makes the band 0.13 eV wide at half its height in the cold, and 0.20 eV at 300 K. The two states' parabolas cross 1.2 eV up, which is the classical barrier to capture without light. Any error in HSE06's gap passes into these energies. Stiff modes rule the phonons' mean energy, so the Huang–Rhys factor is a lower bound. This isn't the light of a transition within Ir's own d or f shells, which wasn't calculated. In our tests of an earlier version of this method in GaN, emission peaks were 0.15 to 0.9 eV too low, or 4 to 26% of its gap.", "Where Ir has a partly filled d or f shell, its levels are less sure, since r²SCAN misplaces such a shell. The spin isn't settled, since in the first supercell, with two unpaired electrons the charge of 0 lies only about 0.15 eV higher than with none; and with three unpaired electrons the charge of −1 lies only about 0.12 eV higher than with one. That near the valence-band top, and at so high a charge, (+2/+1) may not lie in the gap at all, given the error of the correction for the cell's size. No sure result came of the search for a distortion that traps a hole at a charge of 0, so a lower state at a charge of +1 may have been missed.", "With the Fermi level at the valence-band top, the formation energy is 10.97 eV at a charge of −4. By these runs that charge is never stable, and in a larger cell the defect may not keep it.", "The level (+2/+1) lies inside r²SCAN's own valence band, and would leave the gap if it moved with that edge to HSE06's.", "The chemical potentials rest on energies at 0 K in r²SCAN+rVV10, by our DFT code, of the elements, the host and any competing phases, each relaxed within its symmetry and searched for lower magnetic states in small cells. Those phases were picked from lists of known and predicted crystals by earlier calculations and learned potentials' estimates, so one may have been missed. Unmeasured cells that seem to be only the host with a little of the guest weren't counted.", "The potentials depend on a compound of which our lists have no measured structure. If it isn't really so stable, the defect would usually cost less."], "on HSE06": ["Our DFT code then relaxed the perfect cell and nine of the defect's structures in HSE06, on the same lattice but without dispersion forces. The perfect cell's atoms moved by up to 0.01 Å, which gained 0.00 eV, and the defect's structures were given the same moves beforehand. The valence-band top and the gap of 1.42 eV are HSE06's by our DFT code for the crystal's own cell, whose atoms were relaxed likewise, but on a k-mesh and with its symmetry kept. That hardly changed the gap.", "At each structure's end our DFT code searched for a lower electronic state, with the net spin free. The atoms were held in that search, so it can miss a state that is lower only once they have moved. For the states that count it found none more than 0.03 eV lower.", "With r²SCAN+rVV10, VASP also relaxed the states that are stable or nearly so in a larger supercell, of 96 atoms whose images lie 14.8 Å apart, and corrected them likewise. That changed their energies by −0.50 eV at +2, −0.34 eV at +1, −0.22 eV at 0, −0.09 eV at −1 and −0.10 eV at −2. In that cell they and the perfect crystal were last relaxed with four k-points in place of one, which by itself changed their energies by up to 0.05 eV. HSE06 wasn't run in that cell, and its energies at those charges are given the same changes. A still larger cell might move a level by up to as much again, either way. Any other charge takes the change of the nearest one that was repeated.", "As the Fermi level rises through the gap, the defect's charge goes from +1 to 0, then −1. (+1/0) lies 0.36 eV above the valence-band top and 1.06 eV below the conduction-band bottom. (0/−1) lies 1.07 eV above the valence-band top and 0.35 eV below the conduction-band bottom.", "Counting from the valence-band top, the study from r²SCAN+rVV10's energies, in the same gap, has (+2/+1) at 0.12 eV; (+1/0) at 0.53 eV; (0/−1) at 1.16 eV.", "At a charge of 0, it has 1 As at 2.42 Å and 3 Sb at 2.56 Å, where Al had 1 As at 2.52 Å and 3 Sb at 2.65 Å, and lies 0.3 Å off the site. At a charge of +1, with one unpaired electron and 40% of the atoms' spin on one Ir, it has 1 As at 2.42 Å and 3 Sb at 2.56 Å, where Al had 1 As at 2.52 Å and 3 Sb at 2.65 Å.", "The defect's own relaxation in HSE06 gained 0.00 eV at +2, 0.00 eV at +1, 0.01 eV at 0, 0.01 eV at −1, 0.00 eV at −2, 0.01 eV at −3 and 0.01 eV at −4.", "At a charge of +1 the defect can capture an electron from the conduction-band bottom, which frees 1.06 eV. The atoms then move, by 2.8 amu^½ Å in mass-weighted distance, and give 0.12 eV to phonons, so the emission peaks at 0.94 eV. Of that relaxation, 0.02 eV is the correction for the cell's size, mostly for the ions' polarisation beyond it. The motion and its forces are only those within the cell. By the forces that set off that motion, the phonons' mean energy is 25 meV, and so the Huang–Rhys factor is 4.9. That makes the band 0.13 eV wide at half its height in the cold, and 0.20 eV at 300 K. The two states' parabolas cross 1.8 eV up, which is the classical barrier to capture without light. Any error in HSE06's gap passes into these energies. Stiff modes rule the phonons' mean energy, so the Huang–Rhys factor is a lower bound. This isn't the light of a transition within Ir's own d or f shells, which wasn't calculated. This hybrid's light, as it's calculated here, wasn't checked against measurement.", "Where Ir has a partly filled d or f shell, its levels are less sure, since its starting structures and spins come from semilocal functionals, and a hybrid too can misplace such a shell. No sure result came of the search for a distortion that traps a hole at a charge of 0, so a lower state at a charge of +1 may have been missed."], "on DD-RSH-CAM": ["Our DFT code then relaxed the perfect cell and nine of the defect's structures in DD-RSH-CAM, on the same lattice but without dispersion forces. The perfect cell's atoms hardly moved. The valence-band top and the gap of 1.47 eV are DD-RSH-CAM's by our DFT code for the crystal's own cell, whose atoms were relaxed likewise, but on a k-mesh and with its symmetry kept. That hardly changed the gap. DD-RSH-CAM's share of exact exchange falls from 100% at short range to 10% at long range, which is the inverse of the crystal's electronic permittivity, and is half way between at 0.4 Å.", "At each structure's end our DFT code searched for a lower electronic state, with the net spin free. The atoms were held in that search, so it can miss a state that is lower only once they have moved. For the states that count it found none more than 0.03 eV lower.", "With r²SCAN+rVV10, VASP also relaxed the states that are stable or nearly so in a larger supercell, of 96 atoms whose images lie 14.8 Å apart, and corrected them likewise. That changed their energies by −0.50 eV at +2, −0.34 eV at +1, −0.22 eV at 0, −0.09 eV at −1 and −0.10 eV at −2. In that cell they and the perfect crystal were last relaxed with four k-points in place of one, which by itself changed their energies by up to 0.05 eV. DD-RSH-CAM wasn't run in that cell, and its energies at those charges are given the same changes. A still larger cell might move a level by up to as much again, either way. Any other charge takes the change of the nearest one that was repeated.", "As the Fermi level rises through the gap, the defect's charge goes from +1 to 0, then −1, then −2. (+1/0) lies 0.40 eV above the valence-band top and 1.08 eV below the conduction-band bottom. (0/−1) lies 1.08 eV above the valence-band top and 0.39 eV below the conduction-band bottom. (−1/−2) lies 1.47 eV above the valence-band top and 0.01 eV below the conduction-band bottom.", "Counting from the valence-band top, the study from r²SCAN+rVV10's energies, in HSE06's gap of 1.4 eV, has (+2/+1) at 0.12 eV; (+1/0) at 0.53 eV; (0/−1) at 1.16 eV. That puts (+2/+1) 1.30 eV, (+1/0) 0.90 eV and (0/−1) 0.26 eV below HSE06's conduction-band bottom.", "At a charge of +1, with one unpaired electron and 42% of the atoms' spin on one Ir, it has 1 As at 2.42 Å and 3 Sb at 2.55 Å, where Al had 1 As at 2.51 Å and 3 Sb at 2.65 Å.", "The defect's own relaxation in DD-RSH-CAM gained 0.01 eV at +2, 0.01 eV at +1, 0.01 eV at 0, 0.01 eV at −1, 0.01 eV at −2, 0.01 eV at −3 and 0.01 eV at −4.", "At a charge of +1 the defect can capture an electron from the conduction-band bottom, which frees 1.08 eV. The atoms then move, by 2.5 amu^½ Å in mass-weighted distance, and give 0.13 eV to phonons, so the emission peaks at 0.95 eV. Of that relaxation, 0.02 eV is the correction for the cell's size, mostly for the ions' polarisation beyond it. The motion and its forces are only those within the cell. By the forces that set off that motion, the phonons' mean energy is 25 meV, and so the Huang–Rhys factor is 5.2. That makes the band 0.13 eV wide at half its height in the cold, and 0.20 eV at 300 K. The two states' parabolas cross 1.8 eV up, which is the classical barrier to capture without light. Any error in DD-RSH-CAM's gap passes into these energies. Stiff modes rule the phonons' mean energy, so the Huang–Rhys factor is a lower bound. This isn't the light of a transition within Ir's own d or f shells, which wasn't calculated. This hybrid's light, as it's calculated here, wasn't checked against measurement.", "Where Ir has a partly filled d or f shell, its levels are less sure, since its starting structures and spins come from semilocal functionals, and a hybrid too can misplace such a shell. That near the conduction-band bottom, and at so high a charge, (−1/−2) may not lie in the gap at all, given the error of the correction for the cell's size. No sure result came of the search for a distortion that traps a hole at a charge of 0, so a lower state at a charge of +1 may have been missed."]}, "run_times": ["HSE06 single point, with a search for lower states, in our DFT code, 2 runs (48 atoms): 194 to 224 s each on 8 vCPUs (Intel Xeon).", "HSE06 relaxation, with a search for lower states, in our DFT code, 10 runs (48 atoms): 161 to 747 s each on 8 vCPUs (AMD EPYC, Intel Xeon).", "HSE06 band edges of the host in our DFT code, 2 runs (8 atoms): 10 to 18 s each on 16 vCPUs (Intel Xeon).", "HSE06 relaxation of the host's own cell in our DFT code (8 atoms): 12 s on 8 vCPUs (Intel Xeon).", "DD-RSH-CAM single point, with a search for lower states, in our DFT code, 2 runs (48 atoms): 301 to 481 s each on 8 vCPUs (Intel Xeon).", "DD-RSH-CAM relaxation, with a search for lower states, in our DFT code, 10 runs (48 atoms): 150 to 1,473 s each on 8 vCPUs (AMD EPYC, Intel Xeon).", "DD-RSH-CAM band edges of the host in our DFT code, 2 runs (8 atoms): 21 to 41 s each on 16 vCPUs (Intel Xeon).", "DD-RSH-CAM relaxation of the host's own cell in our DFT code (8 atoms): 22 s on 8 vCPUs (Intel Xeon).", "HSE06 single point of a reference in our DFT code, 2 runs (1 atoms): 9 to 16 s each on 8 vCPUs (AMD EPYC).", "r²SCAN+rVV10 single point, with a search for lower states, in our DFT code, 5 runs (48 atoms): 75 to 251 s each on 8 vCPUs (Intel Xeon).", "r²SCAN+rVV10 single point of a reference in our DFT code, 2 runs (1 atoms): 10 to 13 s each on 8 vCPUs (Intel Xeon).", "G₀W₀ of the host in our DFT code (8 atoms): 23 s on 16 vCPUs (AMD EPYC).", "G₀W₀ of a doped supercell in our DFT code, 2 runs (48 atoms): 60 to 82 s each on 16 vCPUs (AMD EPYC, Intel Xeon)."]}